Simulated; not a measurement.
{"material": "amorphous Si₄₃N₂₇H₂₁C₉ at 2.401 g/cm³", "nominal_atomic_percent": {"C": 9.0, "H": 21.0, "N": 27.0, "Si": 43.0}, "how_its_cells_were_made": "Learned potentials (NEPs) cooled 6 melts of about 117 atoms (starting temperature 3700 to 4000 K) at 8 to 8.8 K/ps, at the stated density. Of several coolings of each, the amorphous one of lowest energy was annealed by the learned potential PET-MAD. The amorphous ones were 3 from NEP89 and 3 from the NEP fitted to PBEsol. VASP, in r²SCAN+rVV10 without spin, then relaxed each glass's atoms at 0 K. Springs hindered gas molecules from forming while it was hot. The density is an input. So fast a quench leaves far more dangling bonds than a real film has, and the composition may really crystallise or unmix.", "cell": "Number 1 of 6. One cell's values scatter about the glass's.", "atoms_in_the_cell": {"C": 10, "H": 25, "N": 31, "Si": 50}, "structure": {"method": "A learned potential's quench, last relaxed in r²SCAN+rVV10 by our DFT code.", "cubic_cell_side_angstrom": 11.112, "positions_angstrom": {"C": [[1.95, 4.59, 5.63], [3.58, 5.02, 2.61], [6.77, 4.99, 1.79], [0.84, 7.32, 9.58], [7.4, 8.9, 4.1], [1.5, 4.85, 0.25], [5.51, 0.97, 8.52], [0.54, 6.0, 3.98], [4.35, 10.0, 4.15], [7.24, 10.4, 10.64]], "H": [[5.16, 3.69, 8.92], [2.36, 10.54, 0.59], [9.09, 4.93, 8.23], [2.86, 8.78, 7.08], [8.3, 7.52, 6.32], [3.55, 2.2, 9.86], [2.54, 7.23, 5.55], [3.38, 2.93, 0.79], [0.78, 9.8, 7.54], [9.91, 7.02, 7.95], [1.46, 2.62, 9.67], [4.16, 5.41, 7.11], [10.64, 0.56, 7.66], [4.53, 4.42, 5.38], [8.54, 1.76, 4.93], [8.33, 3.6, 5.96], [9.52, 1.61, 9.3], [6.31, 3.15, 10.93], [10.82, 4.24, 9.43], [6.83, 6.26, 4.93], [9.49, 5.92, 5.68], [10.99, 7.96, 6.03], [8.78, 5.14, 3.68], [6.06, 6.19, 7.64], [0.25, 3.09, 7.32]], "N": [[3.5, 2.8, 7.27], [3.15, 7.19, 0.6], [7.16, 8.18, 8.81], [10.48, 8.56, 3.57], [7.11, 5.35, 9.85], [4.38, 7.56, 9.09], [8.89, 2.83, 2.5], [8.08, 11.02, 7.98], [9.07, 10.2, 1.93], [8.4, 7.35, 1.96], [2.93, 0.21, 7.04], [9.71, 9.41, 8.82], [6.19, 7.42, 0.14], [1.42, 9.72, 5.06], [10.37, 3.51, 4.9], [9.86, 5.08, 1.37], [2.52, 0.95, 2.85], [10.78, 1.11, 3.45], [6.15, 9.78, 1.71], [9.16, 7.22, 10.47], [4.3, 1.82, 4.85], [1.13, 3.44, 2.8], [0.23, 7.35, 1.25], [5.27, 7.46, 2.69], [1.54, 1.93, 5.28], [2.07, 4.92, 8.45], [4.55, 5.09, 10.98], [9.58, 10.14, 5.79], [2.37, 7.79, 3.13], [6.62, 11.04, 5.8], [5.75, 8.28, 6.33]], "Si": [[10.13, 5.17, 4.58], [9.56, 2.22, 3.99], [5.76, 1.51, 1.68], [3.22, 4.4, 0.85], [7.51, 10.84, 1.36], [8.85, 8.75, 2.91], [5.39, 3.94, 2.72], [10.85, 9.19, 5.14], [5.72, 9.08, 3.2], [6.68, 6.86, 1.8], [2.55, 9.41, 3.73], [7.5, 7.02, 10.02], [1.36, 6.36, 5.74], [8.5, 4.44, 2.19], [3.06, 4.43, 7.09], [4.2, 0.73, 3.45], [3.63, 6.9, 2.32], [7.9, 4.21, 8.76], [5.35, 3.24, 5.01], [1.32, 6.43, 8.16], [10.48, 0.16, 1.97], [8.01, 9.73, 9.12], [5.28, 9.93, 5.93], [4.42, 2.44, 8.69], [5.73, 7.6, 7.94], [7.12, 7.64, 5.43], [7.13, 3.16, 6.7], [3.05, 1.63, 6.09], [1.77, 10.71, 1.95], [1.25, 1.85, 3.57], [6.19, 4.58, 11.11], [10.25, 7.81, 9.18], [5.82, 9.32, 0.05], [1.46, 6.78, 0.09], [1.98, 4.69, 3.7], [8.45, 2.3, 10.08], [9.72, 6.76, 0.92], [0.23, 3.96, 1.34], [3.84, 9.28, 9.72], [1.99, 9.93, 6.69], [9.67, 10.57, 7.47], [4.46, 6.78, 10.62], [9.75, 2.2, 0.97], [6.9, 0.88, 7.22], [6.45, 0.94, 10.23], [4.38, 10.67, 7.92], [1.17, 4.08, 9.69], [0.66, 3.26, 5.91], [0.62, 7.48, 2.93], [7.98, 10.64, 4.74]]}}, "density": {"method": "It's an input.", "g_per_cm3": 2.4}, "pressure": {"method": "The static pressure at that density, in r²SCAN+rVV10 by our DFT code.", "known_error": "It was within 1.5 GPa of VASP's in 19 films. It depends on the quench, and isn't a prediction of a deposited film's stress.", "gpa": -2.2}, "thermal_conductivity": {"method": "Calculated by the harmonic theory of Allen and Feldman, in r²SCAN+rVV10 without spin, by our plane-wave PAW DFT code. That relaxed the cell's atoms again at its volume, to 0.003 eV/Å, and found its force constants by perturbation theory, at 500 eV and the k-point (¼, ¼, ¼). They were interpolated to 4×4×4 wavevectors, with the long-ranged forces of the Born charges. A mode's diffusivity sums its couplings to the others by the heat flux, and we gave that sum's delta function a Gaussian's standard deviation of 1.7 meV, which is four spacings of the lower half of the modes. The modes have Bose–Einstein statistics, and the structure is frozen at every temperature. Anharmonicity, the long free paths of sound waves, any electrons' heat and a film's interfaces are left out.", "known_error": "It failed its check, and can read far too low. For 17 films of silicon nitride, silicon and carbon at room temperature, it gave a median 0.7 of the measured value, and 0.4 to 1.0 for eight in ten. It told them apart no better than one constant does. Hydrogenated silicon came out at a third of the measured value, and a bulk diamond-like carbon at under a tenth. Three carbon films read 0.8 to 1.5 at room temperature, and 0.4 to 0.9 at 100 K.", "cautions": ["Some of these results are doubtful; see the notes after them."], "at_300_k_w_per_m_k": 0.845, "along_x_y_and_z_at_300_k_w_per_m_k": [0.908, 0.73, 0.897], "by_temperature_w_per_m_k": {"100 K": 0.363, "150 K": 0.546, "200 K": 0.677, "250 K": 0.773, "300 K": 0.845, "400 K": 0.941, "500 K": 0.998, "600 K": 1.03}, "notes_on_the_results": {"cautions": ["In this cell, halving or doubling the Gaussian changes the value at 100 K by 12%."]}}, "dielectric_response": {"method": "Perturbation theory in r²SCAN+rVV10 by our DFT code, on a shifted 2×2×2 mesh, with the ions' part from the harmonic modes at Γ. One soft mode can dominate that part in a cell.", "known_error": "These weren't checked against measurements, and defect levels in a quenched cell's gap can inflate them. In 16 cells the electronic constant was a median 7% above that of a method in VASP, and the static one 11%.", "electronic_dielectric_constant": 6.51, "static_dielectric_constant": 10.3, "mean_born_charges_e": {"C": -2.53, "H": -0.52, "N": -2.72, "Si": 2.45}}, "run_times": ["r²SCAN+rVV10 relaxation, perturbation theory with a field and Allen–Feldman sums in our DFT code (116 atoms): 829 s on 16 vCPUs (AMD EPYC)."]}